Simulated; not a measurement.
{"formula": "CaV2O4", "space_group": "P1", "property": "refractive index and optical absorption", "method": {"name": "r²SCAN+U by independent particles, moved to HSE06's gap, without excitons, local fields, phonons or spin–orbit coupling", "program": "dft", "known_error": "We have no test on magnets, and in our tests on 54 other crystals with direct gaps over 1.2 eV, it missed the refractive index measured below the gap by 3% on average."}, "notes": ["HSE06 can hold up moments and open a false gap in a compound that is really a metal, as many with one d electron or a mixed valence are.", "The onsets share the error of HSE06's gap. In our tests on seven magnetic oxides of Ti or V, HSE06's gap was 0.9 to 2.2 eV wider than the measured one.", "Coordinates of k are in the reciprocal axes of the conventional cell.", "The remaining notes are on the crystal's structure and ground state.", "In our tests on oxides, the gap in r²SCAN with a U missed measured ones by 0.5 eV on average, and was about as often too wide as too narrow.", "r²SCAN+U can choose the wrong magnetic order, or give one to a crystal that really has none.", "With a U, an order of the d orbitals can distort a crystal far more than it really does."], "caution": "Some of these results are doubtful; see the notes after them.", "structure": {"cell": {"a": 6.142, "b": 6.159, "c": 15.244, "alpha": 88.45, "beta": 88.16, "gamma": 61.77}, "sites": [["Ca", "1a", 0, 0, 0], ["Ca", "1a", 0.0008, 0.0048, 0.2439], ["Ca", "1a", 0.3387, 0.3363, 0.3339], ["Ca", "1a", 0.341, 0.3384, 0.956], ["Ca", "1a", 0.3427, 0.344, 0.5823], ["Ca", "1a", 0.6776, 0.6794, 0.6668], ["V", "1a", 0.0036, 0.4997, 0.1257], ["V", "1a", 0.0116, 0.0104, 0.6178], ["V", "1a", 0.1727, 0.1753, 0.7859], ["V", "1a", 0.1744, 0.6892, 0.7877], ["V", "1a", 0.341, 0.8409, 0.4552], ["V", "1a", 0.4949, 0.0066, 0.1254], ["V", "1a", 0.4982, 0.504, 0.1257], ["V", "1a", 0.6701, 0.6694, 0.2908], ["V", "1a", 0.6745, 0.6794, 0.9106], ["V", "1a", 0.6848, 0.1762, 0.7855], ["V", "1a", 0.8388, 0.3422, 0.4556], ["V", "1a", 0.8404, 0.8399, 0.4554], ["O", "1a", 0.0112, 0.5116, 0.8584], ["O", "1a", 0.0208, 0.9982, 0.3894], ["O", "1a", 0.1415, 0.1671, 0.5291], ["O", "1a", 0.1503, 0.7266, 0.5371], ["O", "1a", 0.1791, 0.1853, 0.0625], ["O", "1a", 0.1908, 0.6357, 0.059], ["O", "1a", 0.2932, 0.8879, 0.7104], ["O", "1a", 0.3251, 0.3317, 0.1941], ["O", "1a", 0.3542, 0.3402, 0.7274], ["O", "1a", 0.3857, 0.802, 0.2009], ["O", "1a", 0.4993, 0.5259, 0.8556], ["O", "1a", 0.5156, 0.0104, 0.8612], ["O", "1a", 0.534, 0.95, 0.3745], ["O", "1a", 0.5396, 0.5174, 0.3832], ["O", "1a", 0.6345, 0.1942, 0.0594], ["O", "1a", 0.6585, 0.6841, 0.5226], ["O", "1a", 0.6728, 0.6763, 0.0358], ["O", "1a", 0.7187, 0.142, 0.5301], ["O", "1a", 0.7958, 0.3933, 0.2037], ["O", "1a", 0.8032, 0.8121, 0.1971], ["O", "1a", 0.8689, 0.2911, 0.7043], ["O", "1a", 0.8842, 0.8599, 0.7108], ["O", "1a", 0.9591, 0.5399, 0.3822], ["O", "1a", 0.996, 0.0243, 0.8537]], "relaxed_in": "r²SCAN+U (U = 1 eV on V)", "starting_structure": "a calculated one from the Materials Project"}, "values": {"refractive_index_at_long_wavelengths": 2.05, "electronic_permittivity": 4.2, "refractive_index_at_589_nm": 2.15, "refractive_index_at_589_nm_by_polarisation": {"at 29° from b": 2.12, "at 41° from a": 2.14, "at 44° from c": 2.2}, "birefringence_at_long_wavelengths": 0.05, "birefringence_at_589_nm": 0.074, "abbe_number": null, "onset_of_direct_absorption_at_1_per_μm_eV": 2.52, "onset_above_band_gap_eV": 0.41, "onset_of_direct_absorption_at_10_per_μm_eV": 3.51, "direct_absorption_at_589_nm_per_μm": 0, "efficiency_of_an_ideal_solar_cell_0.5_μm_thick_by_direct_absorption_percent": 12.1}, "ground_state": {"method": "r²SCAN+U", "program": "dft", "energy_above_hull_meV_per_atom": 85, "magnetic_order": "ferrimagnetic", "kind_of_order_is_decided_in_this_method": false}, "notes_on_the_results": {"notes": ["Every transition is moved up by 1.43 eV, which makes the least direct gap 2.17 eV, as in HSE06. The band gap in HSE06 is 2.11 eV, and without phonons nothing is absorbed between the two.", "The transition across r²SCAN+U's least direct gap, at the zone-boundary point k = (0.5, 0.5, 0), is forbidden or nearly so: its Kane energy 2|p|²/m is under 0.01 eV. No transition at that point up to 3.0 eV higher has a mean Kane energy of 1 eV.", "Direct absorption that is under 1 per μm, but can still matter in a thick piece, begins at the least direct gap of 2.17 eV.", "Some polarisation reaches 1 per μm at 2.49 eV, and at 2.57 eV all of them do, a spread of 0.08 eV. The first polarisation lies at 31° from c and the last at 34° from b, 87° apart.", "Up to 9 eV, the mean ε₂, smoothed by 0.1 eV, has peaks of 1.2 at 3.2 eV, 0.76 at 4.5 eV and 6.8 at 8.4 eV.", "The mean index rises by 0.1229 from 656 to 486 nm, for an Abbe number of 9.4, which doesn't count, since the crystal absorbs at or near those wavelengths.", "Sunlight (AM1.5G) offers 12.2 mA/cm² above the band gap of 2.11 eV, of which a film 500 nm thick on a mirror, with no reflection at its front, absorbs 7.3 by direct transitions. With only the radiative loss of a perfect absorber with that gap, a film's efficiency would be 12.1%. That is as uncertain as the absorption near the edge.", "The shift exceeds the gap that it corrects, so the strength of the absorption near the edge is uncertain. Where that absorption is strong, the index is uncertain too, even at long wavelengths. In a magnet one shift for all transitions is crude, and those within an ion's own shell, which colour many such crystals, are missing.", "The remaining notes are on the crystal's structure and ground state.", "The crystal's relaxation began in space group Cm with 42 atoms in the primitive cell, and didn't keep that symmetry.", "The crystal lies 85 meV per atom above another structure of this formula, one from the Materials Project in space group P2_1/c.", "The magnetic order is undecided, since the lowest states are too close to rank with confidence."]}, "run_times": {"this_property": ["HSE06 single point with band energies (42 atoms, 24 k-points, bands at 6 k-points, spin-polarised): 5.3 min on 32 vCPUs (AMD EPYC).", "r²SCAN+U single point with independent-particle optics (42 atoms, 96 k-points, 24-point k-mesh for the optics, 392 bands, k·p interpolation between the k-points, spin-polarised): 6.0 min on 16 vCPUs (AMD EPYC).", "r²SCAN+U single point with independent-particle optics (42 atoms, 96 k-points, 1 k-point for the optics, 142 empty bands, spin-polarised): 15 min on 16 vCPUs (AMD EPYC).", "Together these used 8.5 vCPU-hours."]}}